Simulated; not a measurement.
{"formula": "Cs8Bi2Te", "space_group": "Immm", "property": "Bader charges", "method": {"name": "r²SCAN+rVV10, with Bader's analysis of the density", "program": "our DFT code", "known_error": "In our tests on over 100 crystals, our DFT code's and VASP's mean charges of an element differed by 0.01 e in the median, and by about 0.3 e at most, in perchlorates, where our DFT code's match a calculation with all the electrons."}, "notes": ["A Bader charge is not an oxidation state: in a salt it's usually smaller, and in an alloy it also counts how the atoms share the space.", "Our own script averages the atoms' charges, and gives any maximum of the density on a bond between two like atoms of a non-metal or metalloid to those atoms.", "The values leave out spin–orbit coupling.", "The remaining notes are on the crystal's structure and ground state.", "The ground state's two gaps alone don't show whether spin–orbit coupling has inverted the bands.", "Without spin–orbit coupling, the gap in r²SCAN+rVV10 of a compound of Pb, Bi or Po can be far wider than the real one, as it is in PbTe and Bi₂Te₃.", "With spin–orbit coupling a gap in r²SCAN+rVV10 is usually too narrow, unless the bands are inverted, so it needn't be nearer the real one than the gap without."], "values": {"mean_charges_e": {"Cs": 0.65, "Bi": -1.84, "Te": -1.48}, "mean_basin_volumes_Å3": {"Cs": 42.8, "Bi": 71.8, "Te": 66.4}}, "structure": {"cell": {"a": 6.407, "b": 9.148, "c": 19.274}, "sites": [["Cs", "4g", 0, 0.2711, 0], ["Cs", "4i", 0, 0, 0.1797], ["Cs", "8l", 0, 0.2353, 0.3493], ["Bi", "4j", 0.5, 0, 0.319], ["Te", "2b", 0, 0.5, 0.5]], "relaxed_in": "r²SCAN+rVV10", "starting_structure": "a calculated one from the Alexandria database"}, "ground_state": {"method": "r²SCAN+rVV10", "program": "our DFT code", "energy_above_hull_meV_per_atom": 5, "magnetic_order": "none"}, "notes_on_the_results": {"notes": ["The basins leave out 2% of the cell, where the density is under 0.001 electrons per bohr³."]}, "run_times": {"this_property": ["Our DFT code, r²SCAN+rVV10 single point with Bader charges (11 atoms, 64 k-points): 25 s on 4 vCPUs (AMD EPYC)."]}}